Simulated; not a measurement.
{"material": "amorphous Hf₅₁Zr₃₉Ti₁₀ oxide", "family": "amorphous high-κ oxides", "design": {"base": "Hf", "second": "Zr", "second_percent": 39, "third": "Ti", "third_percent": 10, "fourth": null, "fourth_percent": 0, "nitrogen": 0}, "nominal_atomic_percent": {"Hf": 17.0, "O": 66.67, "Ti": 3.33, "Zr": 13.0}, "method": "One cell of this glass, which learned potentials quenched from the melt and DFT then relaxed. One cell's values scatter about the glass's. Springs kept the hot anions from pairing. So fast a quench leaves more disorder than a real glass has, and the composition may really crystallise or unmix. VASP then calculated the cells in r²SCAN+rVV10 at one k-point, without spin. A cell counts as relaxed if no force is over 0.15 eV/Å. A learned potential proposes how the ions follow a strain or a field, and directions in which it slides are pinned. That can leave one cell's modulus a fifth too high. The moduli are Voigt's averages, an upper bound. Neighbours are counted within 1.32 times the cation's usual distance to its three nearest anions, and their means are over the cations. The mean bond length averages each kind of bond's median. The formation energy is from the elements' crystals and molecules, whose runs had their own cutoff and k-meshes, with no correction. The electrons' responses are plain r²SCAN's. The spectrum is of independent electrons on a finer mesh, with the empty bands raised by HSE06's shift. Tauc's line is fitted where α is 30,000 to 200,000 per cm, and no gap is given where it ends well below the cells' lowest transitions. The index is at 633 nm, from ε∞ in a finite field, with that spectrum's dispersion.", "check_against_measurements": {"summary": "Against measurements on dense films and bulk glasses of oxides and oxynitrides, this method's mean error, and its root-mean-square error in a change, were: density 1% low and 5% (45 cases); Young's modulus 18% low and 21% (29 cases); index 1% high and 3% (34 cases); dielectric constant κ 3% low and 37% (76 cases); Tauc gap 13% low and 23% (31 cases, and 1 with no value). Over amorphous materials of all sorts, they were 1% high and 2% for 50 bond lengths, and 1% high and 13% for 53 coordination numbers. No formation energy or thermal conductivity was compared.", "properties": {"density": {"bar": "met", "least_change_taken_as_resolved": "12%"}, "Young's modulus": {"bar": "missed, with an error in a change of 21% (23% among films), against a bar of 11% and 64% for predicting no change", "least_change_taken_as_resolved": "26%"}, "refractive index": {"bar": "missed, with an error in a change of 4.1% among films, against a bar of 3.5% and 19% for predicting no change", "least_change_taken_as_resolved": "7%"}, "dielectric constant κ": {"bar": "missed, with an error in a change of 37% (45% among films), against a bar of 15% and 90% for predicting no change", "least_change_taken_as_resolved": "57%"}, "Tauc gap": {"bar": "missed, with an error in a change of 23%, against a bar of 9% and 39% for predicting no change", "least_change_taken_as_resolved": "26%"}, "mean bond length": {"bar": "missed, with an error in a change of 2.7% among films, against a bar of 2% and 22% for predicting no change", "least_change_taken_as_resolved": "4%"}, "mean coordination number": {"bar": "missed, with an error in a change of 13% (15% among films), against a bar of 10% and 69% for predicting no change", "least_change_taken_as_resolved": "17%"}}}, "known_limit": "In the comparison with measurements, five of nine films with much La or Zr had a calculated κ of 1.6 to 1.8 times the measured one, though two of LaLuO₃ had a third too little. So a rise in κ that comes from adding either may not be real.", "atoms_in_the_cell": {"Hf": 17, "O": 66, "Ti": 3, "Zr": 13}, "density_g_per_cm3": 7.173, "youngs_modulus_gpa": 132.604, "mean_coordination": 6.333, "mean_bond_length_angstrom": 2.105, "formation_energy_ev_per_atom": -3.63, "static_dielectric_constant": 19.076, "refractive_index": 2.129, "tauc_gap_ev": 4.855, "bulk_modulus_gpa": 98.554, "shear_modulus_gpa": 51.971, "electronic_dielectric_constant": 4.382, "hse06_gap_between_levels_at_gamma_ev": 4.789, "failures": [], "structure_from_the_learned_potential": {"cubic_cell_side_angstrom": 10.802, "positions_angstrom": {"Hf": [[7.385, 5.319, 0.265], [9.105, 2.948, 2.475], [3.148, 10.605, 3.173], [0.789, 4.666, 5.7], [0.156, 4.874, 0.698], [2.263, 2.701, 1.563], [4.68, 8.614, 0.192], [9.69, 6.782, 2.95], [10.189, 2.711, 8.042], [10.157, 10.228, 2.365], [4.671, 8.159, 5.829], [5.212, 2.592, 2.506], [2.112, 4.892, 9.074], [8.015, 8.355, 8.472], [8.478, 5.433, 5.635], [6.288, 3.198, 7.975], [4.042, 1.542, 9.863]], "O": [[7.867, 10.313, 9.243], [5.649, 6.583, 0.196], [8.348, 3.01, 8.713], [7.914, 6.781, 1.721], [8.357, 3.148, 0.588], [9.842, 4.501, 6.93], [6.091, 8.576, 4.416], [4.758, 1.641, 7.826], [5.383, 6.192, 3.067], [2.236, 1.215, 0.209], [9.35, 5.662, 10.619], [1.023, 6.022, 7.575], [8.458, 3.726, 4.27], [5.917, 8.35, 9.207], [6.295, 1.716, 9.674], [8.684, 6.846, 7.026], [7.379, 9.333, 6.834], [9.794, 9.937, 5.131], [0.098, 8.398, 2.665], [5.661, 6.815, 7.027], [3.668, 6.223, 9.045], [4.204, 2.756, 0.699], [3.701, 4.248, 2.798], [0.165, 4.165, 9.471], [0.251, 9.842, 0.582], [6.998, 1.443, 6.92], [2.759, 8.238, 7.013], [6.092, 4.26, 1.487], [2.294, 4.482, 0.406], [8.499, 0.302, 1.159], [3.321, 3.331, 8.971], [10.025, 7.972, 8.825], [5.488, 2.978, 4.488], [3.4, 9.662, 4.872], [3.063, 9.402, 1.627], [7.648, 6.486, 9.226], [0.324, 3.135, 4.544], [4.695, 4.05, 6.778], [10.27, 1.252, 9.506], [2.277, 8.927, 9.967], [3.366, 7.101, 0.988], [1.045, 6.563, 10.128], [5.078, 0.492, 2.468], [9.628, 1.192, 3.382], [2.669, 4.054, 5.315], [9.841, 1.602, 6.473], [1.324, 3.423, 7.383], [10.378, 5.943, 4.71], [0.904, 9.86, 7.891], [6.05, 4.635, 9.382], [4.745, 10.468, 10.053], [3.147, 1.842, 3.086], [1.115, 0.066, 3.259], [7.199, 4.058, 6.378], [0.271, 2.959, 1.539], [4.693, 9.873, 7.092], [8.397, 9.172, 3.032], [6.014, 8.908, 1.654], [3.668, 6.652, 5.049], [8.022, 6.901, 4.28], [9.555, 4.895, 2.245], [2.557, 0.842, 8.491], [7.278, 0.179, 4.567], [2.148, 1.142, 5.797], [7.169, 1.996, 2.767], [0.794, 6.287, 1.931]], "Ti": [[6.6, 7.46, 2.938], [5.521, 6.443, 8.797], [8.131, 9.412, 5.072]], "Zr": [[0.203, 1.185, 4.931], [1.522, 8.02, 1.025], [1.388, 7.915, 8.42], [8.253, 1.445, 10.23], [2.697, 10.275, 6.862], [7.299, 2.26, 5.064], [4.27, 5.304, 1.143], [4.382, 4.89, 4.772], [1.084, 10.798, 9.772], [9.781, 5.93, 8.644], [3.175, 2.7, 6.937], [6.988, 10.644, 2.52], [6.158, 10.77, 8.132]]}}, "structure_relaxed_by_dft": {"cubic_cell_side_angstrom": 10.785, "positions_angstrom": {"Hf": [[7.384, 5.303, 0.27], [9.085, 2.956, 2.47], [3.15, 10.596, 3.172], [0.803, 4.688, 5.694], [0.145, 4.856, 0.687], [2.257, 2.698, 1.58], [4.666, 8.587, 0.184], [9.677, 6.781, 2.945], [10.169, 2.71, 8.006], [10.144, 10.217, 2.363], [4.662, 8.147, 5.814], [5.215, 2.591, 2.525], [2.103, 4.868, 9.059], [8.0, 8.338, 8.456], [8.456, 5.425, 5.618], [6.27, 3.185, 7.964], [4.037, 1.552, 9.863]], "O": [[7.862, 10.298, 9.226], [5.646, 6.576, 0.185], [8.338, 3.019, 8.696], [7.897, 6.777, 1.714], [8.353, 3.156, 0.575], [9.829, 4.5, 6.903], [6.074, 8.57, 4.396], [4.748, 1.625, 7.824], [5.369, 6.177, 3.067], [2.241, 1.207, 0.223], [9.335, 5.656, 10.596], [1.044, 6.0, 7.54], [8.446, 3.739, 4.262], [5.909, 8.347, 9.189], [6.279, 1.715, 9.673], [8.664, 6.846, 7.014], [7.367, 9.327, 6.82], [9.797, 9.941, 5.11], [0.113, 8.398, 2.675], [5.665, 6.813, 7.024], [3.662, 6.204, 9.047], [4.2, 2.771, 0.711], [3.69, 4.24, 2.797], [0.152, 4.147, 9.445], [0.259, 9.831, 0.584], [6.973, 1.439, 6.928], [2.778, 8.212, 7.021], [6.095, 4.252, 1.499], [2.274, 4.463, 0.405], [8.494, 0.302, 1.151], [3.325, 3.319, 8.965], [10.008, 7.963, 8.817], [5.507, 2.974, 4.499], [3.378, 9.635, 4.87], [3.068, 9.374, 1.642], [7.641, 6.466, 9.211], [0.334, 3.155, 4.518], [4.689, 4.038, 6.786], [10.261, 1.245, 9.456], [2.278, 8.907, 9.958], [3.355, 7.071, 0.979], [1.032, 6.529, 10.091], [5.069, 0.487, 2.472], [9.595, 1.195, 3.375], [2.671, 4.041, 5.317], [9.714, 1.682, 6.385], [1.317, 3.407, 7.369], [10.362, 5.948, 4.699], [0.903, 9.833, 7.876], [6.039, 4.622, 9.382], [4.728, 10.442, 10.034], [3.163, 1.847, 3.1], [1.118, 0.113, 3.228], [7.191, 4.062, 6.381], [0.262, 2.949, 1.546], [4.689, 9.852, 7.066], [8.39, 9.153, 3.034], [6.005, 8.894, 1.641], [3.658, 6.633, 5.06], [7.997, 6.89, 4.268], [9.522, 4.897, 2.229], [2.552, 0.842, 8.476], [7.273, 0.166, 4.569], [2.126, 1.139, 5.789], [7.169, 1.986, 2.766], [0.77, 6.282, 1.918]], "Ti": [[6.58, 7.448, 2.922], [5.512, 6.419, 8.79], [8.135, 9.387, 5.072]], "Zr": [[0.197, 1.214, 4.908], [1.527, 8.011, 1.035], [1.384, 7.886, 8.41], [8.247, 1.44, 10.2], [2.689, 10.248, 6.849], [7.347, 2.239, 5.087], [4.268, 5.273, 1.126], [4.386, 4.871, 4.769], [1.09, 10.778, 9.754], [9.749, 5.917, 8.624], [3.169, 2.679, 6.927], [6.98, 10.621, 2.517], [6.124, 10.733, 8.144]]}}, "run_times": ["melt and quench on the learned potential PET-MAD-S 1.6 (with VASP's single points, to correct its pressure), 6 runs (99 to 102 atoms): 6,992 to 10,559 s each on 4 vCPUs (AMD EPYC).", "r²SCAN+rVV10 relaxation in VASP, 6 runs (99 to 102 atoms): 496 to 1,968 s each on 16 vCPUs (AMD EPYC, Intel Xeon).", "r²SCAN response to a field in VASP, 4 runs (99 to 102 atoms): 1,335 to 2,331 s each on 16 vCPUs (AMD EPYC).", "r²SCAN+rVV10 force constants in VASP, 4 runs (99 to 102 atoms): 748 to 1,079 s each on 16 vCPUs (AMD EPYC, Intel Xeon).", "r²SCAN+rVV10 elastic constants in VASP, 6 runs (99 to 102 atoms): 990 to 3,731 s each on 16 vCPUs (AMD EPYC).", "HSE06 levels in VASP, 4 runs (99 to 102 atoms): 290 to 341 s each on 16 vCPUs (AMD EPYC, Intel Xeon).", "r²SCAN optical spectrum in VASP, 4 runs (99 to 102 atoms): 870 to 1,063 s each on 16 vCPUs (AMD EPYC)."]}